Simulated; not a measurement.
{"formula": "SrMg4Al", "space_group": "Pmma", "property": "electric field gradients and quadrupole couplings", "method": {"name": "r²SCAN", "program": "dft", "known_error": "In our tests on 74 crystals, 83 quadrupole couplings of various elements lay typically 10% from the measured ones, and within 25% four times in five, though small ones can be far off."}, "notes": ["The gradients are for atoms at rest. Vzz is the tensor's principal value of largest size. A coupling is the size of eQVzz/h, for the isotope's tabulated quadrupole moment Q (Stone, IAEA, INDC(NDS)-0833, 2021). A site's number counts its element's sites in the structure's order."], "caution": "Some of these results are doubtful; see the notes after them.", "structure": {"cell": {"a": 8.598, "b": 4.585, "c": 8.041}, "sites": [["Sr", "2e", 0.25, 0, 0.3808], ["Mg", "2a", 0, 0, 0], ["Mg", "2f", 0.25, 0.5, 0.0364], ["Mg", "4j", 0.0615, 0.5, 0.6996], ["Al", "2e", 0.25, 0, 0.7878]], "relaxed_in": "r²SCAN", "starting_structure": "a calculated one from the Alexandria database"}, "values": {"sites": {"Sr": {"Vzz_1e21_V_per_m2": 3.23, "asymmetry": 0.35, "isotope": "87Sr", "quadrupole_coupling_size_MHz": 23.8, "highest_NQR_line_MHz": 3.93}, "Mg1": {"Vzz_1e21_V_per_m2": -1.51, "asymmetry": 0.35, "isotope": "25Mg", "quadrupole_coupling_size_MHz": 7.26, "highest_NQR_line_MHz": 2.13}, "Mg2": {"Vzz_1e21_V_per_m2": 0.5, "asymmetry": 0.31, "isotope": "25Mg", "quadrupole_coupling_size_MHz": 2.39, "highest_NQR_line_MHz": 0.705}, "Mg3": {"Vzz_1e21_V_per_m2": -0.32, "asymmetry": 0.71, "isotope": "25Mg", "quadrupole_coupling_size_MHz": 1.54, "highest_NQR_line_MHz": 0.427}, "Al": {"Vzz_1e21_V_per_m2": -1.15, "asymmetry": 0.01, "Vzz_axis": "along b", "isotope": "27Al", "quadrupole_coupling_size_MHz": 4.08, "highest_NQR_line_MHz": 1.23}}}, "ground_state": {"method": "r²SCAN", "program": "dft", "energy_above_hull_meV_per_atom": 47, "magnetic_order": "none"}, "notes_on_the_results": {"notes": ["By Löwdin's projections, Al's p orbital along the axis of Vzz holds 1.35 electrons, and the two across it 1.18 each on average. These counts move charge from anions to cations, so they compare only between sites with like neighbours, and to about 0.03 electron. In our tests an imbalance of under 0.2 electron followed the gradient poorly.", "At Sr, Mg1, Mg2 and Mg3, a coarser mesh of k-points may change the gradient by up to a quarter, or by 0.04 × 10²¹ V/m² where it is small."]}, "run_times": {"this_property": ["r²SCAN single point with electric field gradients, 2 runs (12 atoms): 7 s (300 k-points) and 13 s (600 k-points) on 16 vCPUs (AMD EPYC).", "r²SCAN single point (12 atoms, 300 k-points): 11 s on 16 vCPUs (AMD EPYC).", "Together these used 8.3 vCPU-minutes."]}}